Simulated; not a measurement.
{"formula": "LiIO3", "space_group": "P6_3", "property": "the electronic and static permittivities, Born charges and optical vibrations at Γ", "method": {"name": "the dielectric response, starting from the crystal as relaxed in HSEsol", "program": "our DFT code", "run_in": "HSEsol", "as_run": ["Our DFT code calculated the response to a field and the vibrations at Γ by perturbation theory in HSEsol, for the relaxed crystal. The force constants come from a coarser k-mesh than usual, and are corrected by the change that r²SCAN shows between the two."], "by_quantity": ["birefringence: HSEsol, of the electrons alone, at long wavelengths; in size", "refractive index: HSEsol, of the electrons alone, at long wavelengths"], "in_general": "Perturbation theory gives the electronic permittivity and, except in most magnets, the Born charges. Where it can't take the ground state's functional, another stands in. Harmonic vibrations give the ions' part. Against measurements, r²SCAN's electronic permittivity was typically 5% off (HSE06's 2%), at worst 31% high or 66% low, and the top frequency 3%. Across 120 crystals, r²SCAN's static permittivity was typically 4% off below 20, and 21% above. Our DFT code gives the electrons' response and force constants. A repeat uses VASP. Our own scripts take slopes where runs give only forces or Berry phases, impose symmetry and sum rules, find the modes, and apply Gonze and Lee's formulas."}, "notes": ["Our DFT code calculated the response to a field and the vibrations at Γ by perturbation theory in HSEsol, for the relaxed crystal. The force constants come from a coarser k-mesh than usual, and are corrected by the change that r²SCAN shows between the two."], "structure": {"cell": {"a": 5.401, "c": 5.044}, "sites": [["Li", "2a", 0, 0, 0], ["I", "2b", "1/3", "2/3", 0.0681], ["O", "6c", 0.089, 0.7467, 0.2378]], "relaxed_in": "HSEsol", "starting_structure": "a measured one from the Crystallography Open Database"}, "values": {"electronic_permittivity": 3.41, "static_permittivity": 7.6, "refractive_index": 1.846, "birefringence": 0.127, "lowest_optical_vibration_at_Γ_in_cm⁻¹": 105, "highest_vibration_at_Γ_without_the_longitudinal_shift_in_cm⁻¹": 854, "highest_vibration_at_Γ_with_the_longitudinal_shift_in_cm⁻¹": 873}, "notes_on_the_results": {"notes": ["Electronic permittivity ε∞, with the ions held: 3.56 in the plane of a and b and 3.10 along c, with a mean of 3.41. Well below the gap and above the vibrations, the mean gives a refractive index of 1.846, and the birefringence is 0.127, with the lower index for a field along c.", "Born charges in e, as means over directions: Li +1.30 (principal values +1.08, +1.42 and +1.42), I +3.61 (principal values +3.17, +3.84 and +3.84), O −1.64 (principal values −2.60, −1.36 and −0.95). For a shift and a field along c they are +1.08, +3.17 and −1.41.", "Static permittivity, with the ions free and the cell held: 8.21 in the plane of a and b and 6.44 along c, with a mean of 7.62. Of the 4.21 that the ions add to the mean, 1.37 comes from the vibration at 342 cm⁻¹ (kinetic energy 86% O), 0.95 from that at 356 cm⁻¹ (87% Li) and 0.78 from that at 368 cm⁻¹ (75% O, 13% I and 12% Li). The lowest vibration that adds 0.1 or more is at 186 cm⁻¹ (92% O), and adds 0.31. The polar vibrations' mean frequency, weighted by what each adds and taken over inverse squares, is 328 cm⁻¹. That leaves out those under 186 cm⁻¹, which together add only 0.07.", "Optical vibrations at Γ, without the longitudinal shift, run from 105 to 854 cm⁻¹, and number 27. The lowest one's kinetic energy is 69% I and 27% O, and the highest one's 93% O. With the field that a long polar wave brings, the highest frequency in any direction is 873 cm⁻¹, and that vibration's kinetic energy is 85% O and 13% I."]}, "run_times": {"this_calculation": ["Our DFT code, HSEsol DFPT Γ-point phonons with their ground state (10 atoms, 36 k-points): 2.4 min on 16 vCPUs (AMD EPYC).", "Our DFT code, r²SCAN DFPT Γ-point phonons with their ground state (10 atoms, 36 k-points): 82 s on 4 vCPUs (Intel Xeon).", "Our DFT code, r²SCAN DFPT Γ-point phonons with their ground state (10 atoms, 5×5×5 k-mesh): 69 s on 16 vCPUs (AMD EPYC).", "Our DFT code, HSEsol single point (10 atoms, 3×3×3 k-mesh): 21 s on 16 vCPUs (AMD EPYC).", "Our DFT code, HSEsol DFPT permittivity and Born charges with their ground state (10 atoms, 3×3×3 k-mesh, 4×4×4 k-mesh for the field's response in a reduced basis, 8×8×8 k-mesh for the sum of the electric susceptibility, 3×3×3 k-mesh for the exact exchange in that response): 8.4 min on 16 vCPUs (Intel Xeon).", "Together these used 3.4 vCPU-hours."]}}